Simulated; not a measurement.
{"formula": "ZrN", "space_group": "P6_3/mmc", "property": "optical response and colour of a metal", "method": {"name": "r²SCAN", "program": "dft", "known_error": "In our tests on 21 metals, its reflectance near 633 nm missed the measured one by 4 percentage points in the median, but by 19 to 28 in copper, TiN and AuAl₂, and in an earlier test by 38 in VN."}, "notes": ["The spectrum is that of independent particles, without local fields or spin–orbit coupling. The free electrons' damping isn't calculated, but taken as 0.1 eV. The transitions between bands are smeared by 0.1 eV, and their lifetimes, which would smooth peaks and dips, are left out.", "A reflectance is a flat surface's at normal incidence, and the colour is that of its mirror reflection in daylight. They and ε are means over polarisations. The film is free-standing and has that mean ε, and the sunlight is AM1.5G. The sphere is far smaller than the wavelength, and a value for a range is a mean over photon energy. The dip is the lowest clear local minimum from 390 to 750 nm, and its place is only rough.", "The lowest plasmon is taken as the first energy at which ε₁ rises through zero with an ε₂ under 2, or under 5 if that zero is sharp. The strongest peak of energy loss can lie far higher. Over 8 eV ε₁ often grazes zero, so the plasmon can be many eV wide, and another zero could have counted. Its energy hasn't been tested against measurement."], "caution": "The crystal's structure or ground state is in some doubt; see the notes after the results.", "values": {"unscreened_plasma_energy_of_free_electrons_eV": 5.12, "least_unscreened_plasma_energy_over_polarisations_eV": 3.49, "polarisation_of_plasmon_and_onset": "along c", "lowest_plasmon_eV": 14.11, "interband_onset_eV": 2.02, "reflectance_percent": {"450 nm": 30, "550 nm": 30, "633 nm": 46, "650 nm": 49}, "permittivity_at_633_nm": {"ε1": 3.9, "ε2": 5.0}, "dip_in_reflectance": {"wavelength_nm": 450, "reflectance_percent": 30}, "interband_ε2": {"0.5 eV": 6.9, "0.75 eV": 6.8, "1 eV": 6.5, "1.25 eV": 5.5, "1.5 eV": 5.1, "2 eV": 4.7, "3 eV": 5.9, "5 eV": 7.2}, "colour_CIELAB": {"L*": 63, "a*": 9, "b*": 4, "C*": 10}, "sunlight_absorbed_by_an_opaque_piece_percent": 53, "daylight_through_a_10_nm_film_percent": 57, "width_of_hyperbolic_range_eV": 0.26, "absorption_of_a_small_sphere_in_water_um2_per_um3": {"400 to 700 nm": 20, "700 to 1350 nm": 6.3}, "mean_interband_ε2_from_800_to_2500_nm": 6.2}, "measured": ["Measured on ZrN (Fm-3m): plasma energy 8.07 eV (at room temperature, by spectroscopic ellipsometry, on an epitaxial film)."], "structure": {"cell": {"a": 3.186, "c": 5.486}, "sites": [["Zr", "2c", "1/3", "2/3", 0.25], ["N", "2a", 0, 0, 0]], "relaxed_in": "r²SCAN", "starting_structure": "a calculated one from the Materials Project"}, "ground_state": {"method": "r²SCAN", "program": "dft", "energy_above_hull_meV_per_atom": 59, "magnetic_order": "none"}, "notes_on_the_results": {"notes": ["The free electrons' plasma energy is 5.12 eV (3.5 across c and 7.4 along c). The plasmon is given for light polarised along c, where the crystal conducts best. That polarisation's ε₁ first rises through zero at 2.42 eV, but with an ε₂ of 4.4 that is too damped to count as a plasmon. With such a loss a zero counts only if its width is under a fifth of its energy, and this one's width is more than that energy. The lowest zero that is sharp, or has little loss, is the plasmon at 14.11 eV.", "Up to 8 eV, the mean ε₂ of the transitions between bands has local peaks of 12 at 4.3 eV and 12 at 7.3 eV. For light polarised along c, the ε₂ of the transitions between bands first reaches 1 at 2.02 eV. A clear window, in which it stays under 1 just above the plasmon, is looked for only where the plasmon lies under 5 eV.", "At 633 nm, by axis, ε is 7.7 + 6.9i across c and −3.7 + 1.2i along c. Depending on the polarisation, it reflects 31% across c and 77% along c, a contrast of 47 points by the unrounded values.", "Between 0.5 and 5 eV, a small sphere of it in water absorbs with its most prominent peak at 1.96 eV, where its cross-section for each volume is 61 μm² per μm³ and ε is −3.7 + 1.2i for the polarisation that absorbs most. The sphere's plasmon needs ε₁ near −3.5 and a small ε₂.", "From 1.78 eV to 2.04 eV the crystal is hyperbolic: ε₁ is negative for one polarisation and positive for another, and in both larger in size than ε₂. The loss matters least at 2.03 eV, where ε is 7.9 + 6.8i across c and −2.2 + 1.7i along c. Its lower end is set by the positive ε₁, and just beyond it ε is 7.2 + 7.2i across c. Its upper end is set by the negative ε₁, and just beyond it ε is −1.8 + 1.9i along c.", "The remaining notes are on the crystal's structure and ground state.", "The crystal lies 59 meV per atom above another structure of this formula, one from our own calculations in space group P6_3/mmc too but with its atoms arranged differently.", "Another structure of this formula, a measured one (COD 1538058) in space group Fm-3m, lies 42 meV per atom below the crystal."]}, "run_times": {"this_property": ["r²SCAN single point with independent-particle optics (4 atoms, 1,568 k-points, 27 empty bands): 14 min on 4 vCPUs (AMD EPYC)."]}}